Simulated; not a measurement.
{"material": "amorphous SiO₂/largely crystalline HfO₂ with an oxide layer of 50% Mg and 50% Tm, at 3.6×10¹⁴ cations/cm²", "family": "thinner and thicker dipole layers between amorphous silica and largely crystalline hafnia", "design": {"dopant": "Mg", "codopant": "Tm", "share": 50, "cations": 4}, "added_cations_1e14_per_cm2": {"Mg": 1.81, "Tm": 1.81}, "method": "Learned potentials made this structure. NEP89 quenched the two films, and PET-MAD relaxed them, and then, with every mass set to 25 u, melted the middle of the stack at 5000 K, held it at 3200 K for 4.5 ps, cooled it to 1400 K in 9 ps and then to 100 K, and relaxed it. r²SCAN in our DFT code at 500 eV (PAW, Γ point, dipole correction) then relaxed it for up to 12 steps, towards 0.12 eV/Å. Atoms tagged 0 stayed where the potentials put them, and those tagged 2 moved as one body. The undoped stacks' and crystalline oxides' values were calculated beforehand in our DFT code, with the same PAW files. A threshold shift is the vacuum step of a blank, which is the same stack with a layer of HfO₂, less this stack's. The learned potential is poor for open 4f shells, so it melted Lu in place of Tm, and only the DFT relaxation tells the two apart. There Tm is trivalent, with its 4f electrons held in the core, so their levels are left out of the gap. The blank's layer has as many cations as this one. What HSE06 adds to the blank is taken from a blank with eight. No cell was tested for whether bonds still join the silica to the hafnia.", "check_against_measurements": "At this dose the method failed its check. With La, Al and Y, mean shifts from the blank were 0.165 V off, where predicting no shift gives 0.166, though the three came out in the measured order. From the stack with no layer, which wasn't the check's zero, they were 0.05 V off. The measured values were interpolated or scaled from other doses, and the other elements and quantities are unchecked at this one. Measured with Mg alone, in other stacks: −0.2 V (Ritzenthaler et al., ICICDT 2015) and −0.5 V (Sato et al., VLSI Symposium 2008), both at unknown doses. No measured shift was compared for Tm.", "limits": "There is no silicon channel, gate metal or fixed charge, and the layer was put at the interface by hand. The potentials have no explicit long-range electrostatics. PET-MAD's energies favour large dipoles more than r²SCAN's do, so it probably exaggerates differences between layers. The slab's free faces can set its gap. The melt's height is fixed by an assumed volume for each oxide, which the added thickness mostly repeats.", "note": "This is one small glass. Its step scatters from glass to glass by 0.6 to 1.2 V, depending on the layer, so only the mean of many is a prediction. A state's shares are as our DFT code divides it among the atoms, and another division would give other shares.", "caution": "Some of these results are doubtful; see the notes after them.", "zero_of_the_shifts": "The blank only adds HfO₂ to HfO₂, which should shift nothing, yet its vacuum step lies 0.21 ± 0.05 V from that of the stack with no layer, for an unknown cause. So the zero of these shifts is unsure by about that much, and those from the blank were mostly more negative than the measured ones.", "threshold_shift_of_all_cells_V": {"mean": -0.26, "standard_error": 0.084, "cells": 127, "mean_from_the_stack_with_no_layer": -0.047}, "r2SCAN": {"vacuum_step_hafnia_less_silica_eV": -1.206, "slab_gap_eV": 4.086, "highest_filled_state_shares": {"O": 0.94, "Si": 0.03, "Hf": 0.03, "Mg": 0.01, "Tm": 0.0}, "lowest_empty_state_shares": {"O": 0.39, "Si": 0.0, "Hf": 0.6, "Mg": 0.0, "Tm": 0.0}, "threshold_shift_V": 0.283, "largest_force_left_eV_per_angstrom": 0.747, "dopants": {"Mg": {"effective_coordination_number": 4.81, "oxygen_bond_angstrom": 2.052, "share_of_its_oxygens_on_Si": 0.55, "share_of_its_oxygens_on_Hf": 0.73}, "Tm": {"effective_coordination_number": 5.71, "oxygen_bond_angstrom": 2.246, "share_of_its_oxygens_on_Si": 0.38, "share_of_its_oxygens_on_Hf": 0.85}}, "Si_O_Si_bridges": 40, "oxygens_on_one_Si": 16, "O_O_bonds": 0}, "structure_from_the_learned_potentials": {"cell_angstrom": [10.5, 10.5, 28.0], "elements": "O O Si Si Si O O O Si O O Si O O Si O Si O Si Si O O O O O Si O Si O O O O Si O Si Si O O Si O O O O Si O O O O O O Si O O Si O O O O O O Si O Si O Si Si O O O Si Si O O O O O O O Hf O O Hf O Hf O Hf Hf O Hf O Hf Hf O O Hf O O O Hf O O O O O O Hf O O Hf O O Hf O O Hf O Hf O Hf O Hf Hf Hf O Hf O Hf O O O Hf O O O O O O O O O Hf O O Hf O Mg Mg O O Tm Tm O O", "tags": "111000111001100110111010000111100000001000100111101011110011111010111000221111211121221112211211222122211221112111112111122122111212121122111112111111111", "positions_angstrom": [[2.864, 1.788, 10.554], [7.433, 1.915, 13.118], [0.85, 6.643, 11.155], [5.177, 0.056, 7.034], [10.236, 8.836, 7.419], [8.065, 0.122, 8.733], [2.808, 2.822, 17.292], [0.615, 0.475, 10.446], [6.304, 0.965, 12.368], [1.141, 4.42, 7.813], [4.697, 5.555, 5.853], [10.032, 3.836, 11.093], [6.613, 10.015, 13.124], [2.021, 5.082, 5.448], [1.091, 3.98, 6.247], [9.321, 0.122, 12.381], [1.281, 6.572, 15.72], [6.965, 6.523, 6.996], [6.751, 10.344, 9.661], [4.916, 4.626, 9.686], [1.097, 6.367, 9.562], [5.476, 10.496, 8.597], [8.132, 6.7, 9.426], [4.266, 1.364, 6.634], [8.49, 2.088, 7.004], [3.159, 6.142, 5.979], [2.283, 10.496, 5.663], [3.937, 2.538, 11.494], [8.505, 4.451, 10.74], [0.5, 2.993, 10.001], [2.15, 8.922, 10.345], [9.384, 10.019, 6.624], [2.674, 8.983, 6.177], [4.204, 9.258, 6.754], [2.622, 1.268, 6.647], [8.585, 3.684, 6.66], [8.774, 4.814, 7.84], [2.877, 6.382, 7.566], [1.508, 1.617, 9.72], [6.706, 0.15, 6.427], [2.934, 7.616, 5.295], [1.292, 8.655, 7.008], [2.189, 6.978, 12.001], [8.154, 0.487, 7.155], [1.854, 2.555, 6.068], [4.324, 8.604, 11.772], [3.314, 4.946, 9.587], [3.138, 3.684, 12.292], [5.944, 5.654, 10.558], [9.471, 7.399, 7.227], [3.615, 1.379, 17.436], [7.084, 4.106, 6.069], [7.628, 6.864, 12.003], [9.042, 1.599, 13.072], [6.67, 1.007, 10.789], [1.9, 5.645, 14.577], [10.009, 3.853, 5.814], [5.543, 4.683, 8.217], [1.974, 9.488, 12.94], [0.218, 5.231, 11.65], [7.648, 5.847, 10.71], [2.366, 5.029, 18.824], [0.608, 9.357, 10.291], [2.164, 1.002, 8.206], [2.768, 8.582, 11.866], [2.068, 5.464, 8.629], [9.802, 2.8, 12.305], [5.027, 3.243, 10.482], [9.726, 1.401, 14.543], [8.352, 6.4, 7.859], [6.032, 5.204, 6.743], [10.206, 9.215, 9.0], [9.359, 3.237, 21.061], [1.853, 10.098, 20.442], [9.425, 1.201, 18.741], [4.949, 6.328, 13.491], [5.146, 6.988, 17.411], [0.162, 5.895, 16.707], [3.295, 8.498, 20.89], [5.284, 3.826, 17.874], [7.682, 4.406, 19.101], [8.186, 8.929, 12.377], [9.937, 8.581, 22.705], [5.95, 3.657, 19.805], [1.883, 1.503, 22.367], [3.064, 1.461, 20.704], [5.908, 10.003, 15.991], [4.846, 5.538, 19.775], [5.642, 6.834, 15.345], [4.112, 3.28, 20.856], [8.67, 1.318, 20.856], [0.512, 10.365, 18.693], [10.494, 8.427, 18.24], [6.794, 4.654, 21.601], [5.894, 10.385, 19.811], [7.668, 2.802, 16.387], [9.75, 6.931, 20.819], [7.196, 7.644, 22.632], [5.921, 6.518, 21.68], [5.507, 9.519, 17.895], [9.864, 10.072, 20.565], [1.488, 3.453, 20.567], [1.964, 8.549, 22.52], [2.708, 0.033, 17.255], [4.363, 1.298, 18.939], [0.61, 6.824, 22.28], [1.707, 6.713, 20.582], [1.59, 1.556, 19.147], [5.857, 3.512, 15.893], [10.27, 3.16, 17.045], [1.876, 4.928, 22.59], [9.164, 1.515, 16.595], [5.002, 3.462, 14.173], [8.297, 7.041, 17.512], [9.054, 8.596, 16.327], [2.859, 8.071, 19.011], [8.703, 5.141, 20.821], [7.05, 8.22, 15.65], [1.139, 3.378, 18.464], [4.298, 5.169, 15.81], [0.967, 6.752, 18.615], [3.007, 5.074, 20.881], [0.495, 3.286, 22.261], [2.414, 6.846, 16.918], [8.366, 8.441, 21.227], [9.879, 1.321, 22.548], [6.7, 7.644, 18.56], [10.25, 5.064, 19.091], [7.083, 9.037, 10.575], [7.363, 10.234, 21.224], [4.013, 5.408, 17.769], [9.9, 5.112, 22.601], [4.534, 8.659, 15.479], [5.38, 8.289, 20.443], [7.407, 6.769, 20.236], [9.084, 8.761, 14.22], [3.925, 6.664, 21.942], [4.291, 10.422, 21.128], [4.92, 1.364, 16.34], [7.668, 9.201, 19.159], [3.616, 4.859, 13.809], [6.78, 1.827, 20.081], [6.933, 5.276, 15.81], [0.671, 10.171, 22.154], [4.766, 1.472, 12.422], [3.492, 8.664, 17.249], [5.547, 7.23, 11.84], [0.621, 8.021, 15.387], [7.876, 10.381, 16.446], [0.456, 9.883, 14.264], [8.74, 4.84, 17.252], [10.436, 10.338, 16.579], [10.396, 8.096, 11.278]]}, "structure_after_r2SCAN": {"cell_angstrom": [10.5, 10.5, 28.0], "elements": "O O Si Si Si O O O Si O O Si O O Si O Si O Si Si O O O O O Si O Si O O O O Si O Si Si O O Si O O O O Si O O O O O O Si O O Si O O O O O O Si O Si O Si Si O O O Si Si O O O O O O O Hf O O Hf O Hf O Hf Hf O Hf O Hf Hf O O Hf O O O Hf O O O O O O Hf O O Hf O O Hf O O Hf O Hf O Hf O Hf Hf Hf O Hf O Hf O O O Hf O O O O O O O O O Hf O O Hf O Mg Mg O O Tm Tm O O", "tags": "111000111001100110111010000111100000001000100111101011110011111010111000221111211121221112211211222122211221112111112111122122111212121122111112111111111", "positions_angstrom": [[2.944, 1.661, 10.478], [7.453, 2.01, 13.101], [0.907, 6.646, 11.112], [5.177, 0.056, 7.034], [10.236, 8.836, 7.419], [8.065, 0.122, 8.733], [2.898, 2.641, 16.712], [0.637, 0.459, 10.484], [6.316, 1.076, 12.318], [1.141, 4.42, 7.813], [4.697, 5.555, 5.853], [10.132, 3.827, 11.038], [6.532, 10.182, 13.218], [2.021, 5.082, 5.448], [1.091, 3.98, 6.247], [8.952, 0.153, 12.033], [1.432, 6.496, 15.299], [6.965, 6.523, 6.996], [6.751, 10.33, 9.674], [4.938, 4.634, 9.686], [1.071, 6.36, 9.515], [5.476, 10.496, 8.597], [8.157, 6.714, 9.417], [4.266, 1.364, 6.634], [8.49, 2.088, 7.004], [3.159, 6.142, 5.979], [2.283, 10.496, 5.663], [3.919, 2.482, 11.45], [8.611, 4.432, 10.663], [0.602, 2.977, 9.963], [2.145, 8.911, 10.16], [9.384, 10.019, 6.624], [2.674, 8.983, 6.177], [4.204, 9.258, 6.754], [2.622, 1.268, 6.647], [8.585, 3.684, 6.66], [8.774, 4.814, 7.84], [2.877, 6.382, 7.566], [1.545, 1.568, 9.716], [6.706, 0.15, 6.427], [2.934, 7.616, 5.295], [1.292, 8.655, 7.008], [2.339, 6.98, 11.823], [8.154, 0.487, 7.155], [1.854, 2.555, 6.068], [4.412, 8.708, 11.436], [3.332, 4.984, 9.601], [2.967, 3.535, 12.203], [6.034, 5.632, 10.497], [9.471, 7.399, 7.227], [3.746, 1.22, 16.786], [7.084, 4.106, 6.069], [7.757, 6.829, 11.958], [9.048, 1.536, 12.875], [6.656, 1.044, 10.75], [1.975, 5.571, 14.147], [10.009, 3.853, 5.814], [5.543, 4.683, 8.217], [2.187, 9.519, 12.729], [0.309, 5.219, 11.627], [7.735, 5.805, 10.687], [2.494, 4.838, 18.321], [0.602, 9.341, 10.288], [2.164, 1.002, 8.206], [2.88, 8.6, 11.609], [2.068, 5.464, 8.629], [9.845, 2.765, 12.206], [5.009, 3.258, 10.491], [9.853, 1.256, 14.276], [8.352, 6.4, 7.859], [6.032, 5.204, 6.743], [10.206, 9.215, 9.0], [9.446, 3.066, 20.563], [1.941, 9.926, 19.944], [9.477, 1.101, 18.363], [5.078, 6.443, 13.039], [5.337, 6.785, 16.839], [0.188, 5.891, 16.186], [3.383, 8.327, 20.392], [5.402, 3.652, 17.321], [7.787, 4.263, 18.587], [8.191, 8.872, 12.6], [10.025, 8.41, 22.207], [6.058, 3.503, 19.257], [1.971, 1.332, 21.869], [3.152, 1.29, 20.206], [6.085, 9.922, 15.274], [4.951, 5.382, 19.26], [5.969, 6.71, 14.782], [4.2, 3.108, 20.358], [8.758, 1.147, 20.358], [0.536, 10.193, 18.332], [10.546, 8.233, 17.814], [6.882, 4.482, 21.103], [5.987, 10.221, 19.282], [7.737, 2.678, 15.997], [9.837, 6.76, 20.322], [7.284, 7.473, 22.134], [6.008, 6.346, 21.182], [5.662, 9.333, 17.384], [9.952, 9.901, 20.067], [1.576, 3.282, 20.069], [2.052, 8.378, 22.022], [2.874, -0.1, 16.337], [4.375, 1.044, 18.336], [0.698, 6.653, 21.782], [1.795, 6.542, 20.084], [1.694, 1.355, 18.585], [5.974, 3.384, 15.254], [10.348, 3.023, 16.586], [1.964, 4.757, 22.092], [9.174, 1.389, 16.247], [5.293, 3.66, 13.464], [8.185, 7.004, 16.807], [9.3, 8.506, 15.87], [2.954, 7.992, 18.497], [8.791, 4.97, 20.324], [7.394, 8.142, 14.432], [1.272, 3.197, 17.946], [4.437, 5.009, 15.277], [1.081, 6.583, 18.138], [3.095, 4.903, 20.383], [0.583, 3.115, 21.763], [2.576, 6.61, 16.496], [8.454, 8.27, 20.729], [9.967, 1.15, 22.051], [6.744, 7.528, 18.1], [10.359, 4.932, 18.567], [7.001, 9.017, 10.627], [7.451, 10.063, 20.727], [4.152, 5.244, 17.237], [9.988, 4.94, 22.104], [4.807, 8.48, 15.03], [5.468, 8.118, 19.945], [7.5, 6.602, 19.738], [9.667, 9.026, 13.944], [4.013, 6.493, 21.444], [4.379, 10.251, 20.63], [5.09, 1.258, 15.722], [7.794, 9.034, 18.7], [3.73, 4.971, 13.327], [6.846, 1.657, 19.539], [7.126, 5.082, 15.244], [0.759, 10.0, 21.657], [4.738, 1.421, 12.389], [3.743, 8.534, 16.758], [5.766, 7.487, 11.376], [0.988, 8.041, 15.112], [7.983, 10.13, 16.022], [1.136, 10.058, 14.396], [8.828, 4.71, 16.717], [10.533, 10.259, 16.342], [10.478, 8.066, 11.266]]}, "notes_on_the_results": {"known_limit": "Where our DFT code holds a lanthanide's 4f shell in the core, it uses pslibrary's PAW files with an added f projector. That projector was set by agreement with VASP, so a repeat in VASP isn't wholly independent. "}, "run_times": ["melt and quench of 2 cells with the learned potential PET-MAD, 64 runs (153 atoms): 1,889 to 3,567 s each on 4 vCPUs (AMD EPYC, Intel Xeon).", "r²SCAN relaxation in our DFT code, 128 runs (153 atoms): 100 to 646 s each on 16 vCPUs (AMD EPYC, Intel Xeon).", "HSE06 single point in our DFT code, 4 runs (153 atoms): 414 to 759 s each on 16 vCPUs (AMD EPYC)."]}